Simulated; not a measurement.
{"property": "cleavage", "host": "Co", "host_structure": "hcp", "plane": "(1 1 -2 2)", "series": ["The cleavage of hcp Co", "The cleavage of hcp crystals on (1 1 -2 2)"], "definition": "The work of separation is the energy to part the crystal at a cut, per unit area, and so is the sum of the two new faces' energies. The rigid one moves the two sides apart with no atom relaxed, and the traction is its slope with the opening. The cut is the one with the lowest relaxed work that was found in the plane's own cell, and the lowest work also counts any wider cell that was searched. Griffith's toughness is the stress intensity at which a sharp mode-I crack on this plane releases the lowest work, by anisotropic elasticity in plane strain. It is given as a range over the directions of the crack's front. It leaves out lattice trapping and plastic flow, so a ductile metal's real toughness is far higher. The z axis is the plane's normal, so a slab's upper face is (1 1 -2 2).", "method": "PBEsol in VASP 6.6.1 (a patched build), on 30 atoms that are 15.7 Å thick, in a cell of 4.26 × 4.67 Å, with about 12.5 Å of vacuum once they're apart. The learned potential PET-OMat ranked 2 cuts of the plane's own cell, and searched the lowest for other forms, in 64 relaxations from shakes and bursts of heat. It searched 3 doubled cells likewise, for reconstructions and stepped cuts, in 257 more. PBEsol then relaxed the starts that are listed, and every value and structure here is DFT's. No atom was added or removed, and a reconstruction of a longer period would be missed. Proposed forms in which a layer peels off, or a whole dense plane of a clean face slides onto other sites, were left out, since in a metastable crystal they begin another phase. The slab's middle, with 6 of its atoms, was held as in the crystal. The rest was relaxed on 64 k-points, and the energy is on 144 k-points, with Methfessel–Paxton smearing of 0.16 eV and, where its faces differ, a dipole correction. A relaxation had that only if the slab has a gap and its two vacuum levels differ by over 1 eV. The closed cell has the same points in the plane, and its cut was opened by lengthening its third vector, with fewer points along that as it opens, which can move the curve's tail by up to 3% of the work. All values are from plane waves to 600 eV and the PAW dataset Co_sv_GW. Stresses were corrected for the basis's Pulay stress. The runs had collinear spin, from a ferromagnetic start. r²SCAN, RPBE and r²SCAN+rVV10 repeated the key energies, and the traction at PBEsol's peak, as single points on its structures, strained to their own lattices, but for r²SCAN+rVV10, which is on r²SCAN's. The other functionals had the starting moments of PBEsol's magnetic states, and tried no others. Bader's charges are from critic2. Neighbours are listed out to 2.98 Å, or to 1.22 times the nearest one's distance if that is more, and gaps are those on the k-mesh. There is no spin–orbit coupling, zero-point motion or temperature.", "known_errors": "The main method missed its check against published measurements, most of them taken from abstracts or at second hand: Griffith's toughness was off by 64% (1.3 MPa√m) at the median of 12 measured planes of metallic crystals, and too low in 9, as plastic flow adds to the real one, and the order was right in 60% of the pairs whose measurements differ by over 30%. The plane of lowest toughness was one that is seen to cleave most readily in 36 of 47 crystals. In a sample of planes, a finer k-mesh or a thicker slab moved the work by under 1%, but by 3% where a face reconstructs deeply. Single points in a second code, our DFT code, on the same structures gave most works within 2%, and all within about 4%. With dispersion a slab still attracts its images: twice the vacuum raised such functionals' works by up to 0.013 J/m², which is 3% of a layered crystal's. A harder search of the wider cells was then added wherever a wider form competes, except in metallic elements, but such a plane may have a still lower one. The traction is that of the cut of the lowest rigid work, and on the learned potential another cut's peak is over 10% lower in 4% of planes. r²SCAN overstates ferromagnetic metals' moments, so PBEsol is the main method here.", "rigid_work_of_separation_J_per_m2": {"PBEsol": 6.37, "r2SCAN": 5.55, "RPBE": 4.83, "r2SCAN+rVV10": 6.27}, "relaxed_work_of_separation_J_per_m2": {"PBEsol": 6.18, "r2SCAN": 5.36, "RPBE": 4.67, "r2SCAN+rVV10": 6.07}, "agreement_on_the_lowest_work": "The methods span 1.51 J/m², or 27% of their mean size.", "peak_traction_GPa": {"PBEsol": 38.4, "r2SCAN": 31.8, "RPBE": 30.0, "r2SCAN+rVV10": 34.0}, "agreement_on_the_traction": "The methods span 8.4 GPa, or 25% of their mean size.", "opening_at_the_peak_PBEsol_ang": 0.6, "Griffith_toughness_PBEsol_MPa_sqrt_m": [1.42, 1.49], "stiffness_along_the_normal_PBEsol_GPa": 398, "cut": {"bonds_broken_in_the_cell": "6 Co–Co of 2.44 Å, 8 Co–Co of 2.46 Å", "outermost_atoms": "2 Co on both faces", "gap_between_its_atomic_planes_ang": 1.04, "bonds_broken_per_nm2": 70.5, "rigid_work_per_broken_bond_PBEsol_eV": 0.56}, "perfect_crystal_PBEsol": {"space_group": "P6_3/mmc (194)", "conventional_cell_to_which_the_indices_refer": {"a_ang": 2.457, "c_ang": 3.969, "gamma": 120.0}, "atoms": [{"element": "Co", "neighbours_ang": "6 Co at 2.439, 6 Co at 2.457", "bader_charge_e": 0.0, "moment_muB": 1.63}]}, "rigid_opening_PBEsol": {"columns": ["opening_ang", "energy_J_per_m2", "traction_GPa", "largest_moment_muB"], "rows": ["0 | 0.0 | -0.04 | 1.63", "0.15 | 0.17 | 20.6 | 1.68", "0.3 | 0.575 | 32.0 | 1.72", "0.45 | 1.104 | 37.4 | 1.75", "0.6 | 1.678 | 38.4 | 1.78", "0.8 | 2.432 | 36.5 | 1.81", "1.05 | 3.289 | 31.7 | 1.83", "1.4 | 4.265 | 23.9 | 1.85", "1.9 | 5.216 | 14.4 | 1.86", "2.6 | 5.915 | 6.38 | 1.87", "3.6 | 6.272 | 1.48 | 1.86", "apart | 6.366 | – | 1.86"]}, "starts_on_the_coarser_mesh_PBEsol": [{"start": "the rigid cut", "work_J_per_m2": 6.18, "ended": "as the one given"}, {"start": "the rigid cut", "cut": {"bonds_broken_in_the_cell": "8 Co–Co of 2.44 Å, 8 Co–Co of 2.46 Å", "outermost_atoms": "1 Co on both faces", "shape": "it shares one atomic plane's atoms between the sides"}, "work_J_per_m2": 6.71}, {"start": "a shake of the best", "work_J_per_m2": 6.18}], "relaxed_slab_PBEsol": {"work_function_eV": 4.58, "moment_muB_per_cell": 48.81, "outermost_atoms_of_either_face": [{"element": "Co", "depth_ang": 0.0, "moved_outwards_ang": -0.11, "moved_sideways_ang": 0.03, "neighbours_ang": "1 Co at 2.353, 2 Co at 2.368, 1 Co at 2.406, 1 Co at 2.430, 2 Co at 2.447", "bader_charge_e": 0.0, "moment_muB": 1.84}, {"element": "Co", "depth_ang": 0.89, "moved_outwards_ang": 0.04, "moved_sideways_ang": 0.05, "neighbours_ang": "1 Co at 2.353, 1 Co at 2.406, 5 Co at 2.433, 2 Co at 2.490, 1 Co at 2.508", "bader_charge_e": -0.02, "moment_muB": 1.71}, {"element": "Co", "depth_ang": 1.99, "moved_outwards_ang": -0.02, "moved_sideways_ang": 0.01, "neighbours_ang": "2 Co at 2.368, 6 Co at 2.437, 2 Co at 2.447, 1 Co at 2.486, 1 Co at 2.508", "bader_charge_e": 0.01, "moment_muB": 1.65}], "structure": {"cell_ang": [[4.256, 0.0, 0.0], [0.0, 4.668, 0.0], [0.0, 0.0, 27.1]], "atoms_ang": ["Co 0.696 0.174 6.362", "Co -2.824 2.508 6.362", "Co 2.854 -0.404 7.255", "Co -0.726 1.930 7.255", "Co 4.969 -1.108 8.356", "Co 1.415 1.226 8.356", "Co 7.099 -1.732 9.367", "Co 3.541 0.602 9.367", "Co 9.225 -2.389 10.440", "Co 5.672 -0.055 10.440", "Co 11.351 -3.036 11.468", "Co 7.801 -0.702 11.468", "Co 13.478 -3.684 12.518", "Co 9.931 -1.350 12.518", "Co 15.606 -4.331 13.562", "Co 12.059 -1.997 13.562", "Co 17.734 -4.977 14.607", "Co 14.187 -2.644 14.607", "Co 19.864 -5.625 15.657", "Co 16.314 -3.291 15.657", "Co 21.993 -6.273 16.685", "Co 18.440 -3.939 16.685", "Co 24.124 -6.930 17.757", "Co 20.566 -4.596 17.757", "Co 26.250 -7.553 18.769", "Co 22.696 -5.219 18.769", "Co 28.391 -8.257 19.870", "Co 24.811 -5.923 19.870", "Co 30.489 -8.835 20.763", "Co 26.969 -6.501 20.763"]}}, "run_times": ["PBEsol relaxation of the crystal, in VASP (2 atoms): 621 s on 16 vCPUs (AMD EPYC).", "a search of cuts and their faces on the learned potential PET-OMat (30 atoms): 158 s on 16 vCPUs (AMD EPYC).", "PBEsol relaxation of a slab, in VASP, 2 runs (30 atoms): 9,093 to 15,278 s each on 32 vCPUs (AMD EPYC).", "PBEsol relaxation of a slab, from a shake, in VASP (30 atoms): 16,348 s on 32 vCPUs (AMD EPYC).", "PBEsol single point of a slab, in VASP, 4 runs (30 atoms): 4,428 to 5,743 s each on 32 vCPUs (AMD EPYC, Intel Xeon).", "PBEsol single point of the closed cell, in VASP (30 atoms): 22,916 s on 32 vCPUs (AMD EPYC).", "PBEsol single point of a partly opened cut, in VASP, 10 runs (30 atoms): 4,798 to 22,785 s each on 32 vCPUs (AMD EPYC, Intel Xeon).", "r²SCAN relaxation of the crystal, in VASP (2 atoms): 538 s on 16 vCPUs (AMD EPYC).", "r²SCAN single point of the closed cell, in VASP (30 atoms): 18,655 s on 32 vCPUs (Intel Xeon).", "r²SCAN single point of a slab, in VASP, 2 runs (30 atoms): 6,360 to 8,309 s each on 32 vCPUs (AMD EPYC, Intel Xeon).", "r²SCAN single point of a partly opened cut, in VASP (30 atoms): 19,553 s on 32 vCPUs (AMD EPYC).", "RPBE relaxation of the crystal, in VASP (2 atoms): 219 s on 16 vCPUs (AMD EPYC).", "RPBE single point of the closed cell, in VASP (30 atoms): 12,804 s on 32 vCPUs (AMD EPYC).", "RPBE single point of a slab, in VASP, 2 runs (30 atoms): 4,231 to 5,389 s each on 32 vCPUs (Intel Xeon).", "RPBE single point of a partly opened cut, in VASP (30 atoms): 11,965 s on 32 vCPUs (AMD EPYC).", "r²SCAN+rVV10 single point of the closed cell, in VASP (30 atoms): 15,260 s on 32 vCPUs (AMD EPYC).", "r²SCAN+rVV10 single point of a slab, in VASP, 2 runs (30 atoms): 6,984 to 7,572 s each on 32 vCPUs (AMD EPYC, Intel Xeon).", "r²SCAN+rVV10 single point of a partly opened cut, in VASP (30 atoms): 17,950 s on 32 vCPUs (AMD EPYC).", "a search of faces in a wider cell on the learned potential PET-OMat, 3 runs (60 atoms): 353 to 407 s each on 16 vCPUs (AMD EPYC).", "PBEsol phonons and stiffness of the unstrained crystal, in VASP (36 atoms): 15,939 s on 32 vCPUs (Intel Xeon)."]}